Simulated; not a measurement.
{"film": "amorphous In–Ga–Zn oxide (In:Ga:Zn = 3:1:2)", "defect": "one added H", "method": "Plane-wave PAW DFT in VASP 6.6.1, with the potentials In_d, Ga_d_GW, Zn, O and H, at 450 eV, in a periodic amorphous cell of about 72 metal atoms, made self-consistent at the one k-point (¼, ¼, ¼). Each run begins with a rough one in PBEsol, which in a charged cell gives a BRMIX warning, as it starts from neutral atoms. Every run is a single point at a structure that r²SCAN relaxed in our DFT code, in a cell that a learned potential had quenched. A defect's structure is a minimum from a search about one site. It needn't be the lowest there, nor its charge the stable one. The cell has one defect for about 100 O, and a uniform background cancels any charge. Its O are matched to the perfect film's by the least movement, which also names any vacant site, and a distance from the defect is from the nearest of that site and its H. The O K edge is the absorption of X-rays by one O's 1s electron, in the dipole approximation, as the mean of three polarisations. The cell is made self-consistent, without spin, with a whole 1s electron or half of one taken from that O and from the cell, in the meta-GGA r²SCAN or LAK. With that density held, the empty levels are found at four special k-points. A line's energy is its level, plus the cost in total energy of the whole hole in the same functional, plus one constant for each method, which puts crystalline ZnO's highest peak at 537.6 eV, the median of seven published spectra, which span 1.1 eV. Lines are Gaussians, 1 eV wide at half height, and there are no vibrations or excitations of a second electron. Everything is for 528 to 548 eV. The edge is where the cross-section first reaches 0.25 Mb, the mean energy is weighted by it, and a peak is a maximum that stands out by 3% of the highest. An initial-state shift is the depth of r²SCAN's 1s level with no hole, less the mean in the perfect cell. For that, the levels of the half of the atoms that lie furthest from the defect are aligned with the perfect cell's. The O is the hydroxyl's, or at a vacancy the one within 4 Å whose level the vacancy changes most, up or down. It's compared with the O at the same site of the perfect film. A film's spectrum would be the mean over all its O. The initial-state shifts aren't corrected for the charged defect's periodic images or background. In, Ga and Zn count as bonded to O within 2.65, 2.35 and 2.5 Å, and to H within 2.45, 2.2 and 2.25, and H to O within 1.3.", "film's_making": "The film is modelled by 7 cubic, periodic and stoichiometric cells of 168 atoms, with no surface and no hydrogen of their own. A learned potential cooled each from a melt, at 10 K/ps from 1,900 to 700 K, at no pressure. 1 more of this film's cells was dropped for beginning to crystallise. r²SCAN relaxed the cells to zero pressure, though a cube keeps a shear stress of about 1 GPa, and aged them: it put a vacancy (neutral, and +2) or a proton at each O, or a hydride beside each metal atom, relaxed, undid that and relaxed again, and kept any form that was over 0.04 eV lower with no O–O or metal–metal bond. A wider search can still find lower ones. A sputtered or ALD film isn't made so, and its structure may differ.", "known_errors": "At three sites in r²SCAN with a whole hole, a 3×3×3 mesh in place of the four k-points changed the cross-section by 1% on average, and moved the edge and peaks by at most 0.1 eV, though a faint peak can come or go. No larger cell was tried, and no second code has repeated a spectrum.", "lab_check": "Six measured peaks of crystalline β-Ga₂O₃, In₂O₃ and Mg(OH)₂ were compared with our nearest ones. On the scale that we had fixed beforehand, from the highest peaks of ZnO and MgO, r²SCAN's with a whole hole were 1.0 eV off on average, or 30% of the peaks' spacing, which misses our bar of 15%. That matched different peaks of MgO, so after seeing the spectra we set the scale here on ZnO alone. On it the miss is 0.5 eV (15%) with a whole hole in either functional, which is no fresh test. Half a hole does as well on the oxides, but gives no separate first peak in the hydroxide. The heights weren't checked, and we found no measured spectrum of a film like these or of a defect.", "series": "O K edges: added H atoms in amorphous In–Ga–Zn oxide (In:Ga:Zn = 3:1:2)", "cell": {"name": "cell 1, site 99", "atoms_with_no_defect": "In36 Ga12 Zn24 O96", "side_Å": 12.97, "film's_density_g/cm³": 6.19}, "charge": "+1", "hydrogen_is": "a hydroxyl", "atoms_within_4_Å_of_the_defect_or_described_below,_by_their_numbers_in_this_cell,_xyz_in_Å": "H 168: 0.00 0.00 0.00; O 111: 0.00 0.46 -0.85; O 80: 0.77 1.32 1.69; O 98: -0.47 -1.31 1.91; Zn 55: 0.54 2.35 -0.53; Ga 47: -0.74 0.46 2.35; In 6: -1.39 -0.81 -2.01; O 89: -2.29 0.60 1.32; O 82: 2.04 -1.80 0.35; O 92: -1.71 -2.12 -0.37; In 29: 0.28 -2.80 -0.08; O 99: 0.52 -1.73 -2.21; In 31: 2.57 -0.09 1.35; In 9: 2.00 -0.14 -2.12; Ga 39: -2.57 1.68 -0.15; O 81: -2.91 0.59 -1.56; O 85: -1.40 3.03 -0.71; O 165: 1.86 2.12 -1.95; O 73: 3.41 0.53 -0.44; In 17: -2.62 -1.75 1.59", "O": "atom 111", "is": "a hydroxyl's O", "neighbours_(and_how_many_O_each_metal_has)": "Zn at 1.99 Å (5 O), In at 2.21 Å (6 O), In at 2.45 Å (6 O); H at 0.967 Å", "from_the_defect_Å": 0.97, "in_the_perfect_film": "Zn at 1.92 Å (5 O), In at 2.07 Å (5 O), In at 2.10 Å (6 O)", "moved_from_there_Å": 0.47, "initial-state_shift_in_r²SCAN_eV": 0.8, "of_which_the_change_from_the_perfect_film_eV": 1.54, "absorption_in_the_perfect_film": {"cross-section_in_Mb_at_every_0.5_eV_from_528_eV": {"r²SCAN, whole hole": "0.00 0.00 0.00 0.01 0.02 0.06 0.15 0.31 0.48 0.67 0.73 0.60 0.58 0.73 0.86 0.81 0.77 0.78 0.77 0.75 0.71 0.66 0.59 0.51 0.45 0.41 0.39 0.38 0.39 0.40 0.39 0.36 0.35 0.41 0.48 0.47 0.40 0.36 0.37 0.41 0.44", "r²SCAN, half a hole": "0.00 0.00 0.01 0.02 0.05 0.11 0.22 0.33 0.47 0.67 0.75 0.65 0.63 0.74 0.82 0.87 0.89 0.94 0.98 0.92 0.87 0.80 0.72 0.65 0.59 0.54 0.49 0.47 0.49 0.50 0.48 0.42 0.44 0.52 0.54 0.49 0.43 0.42 0.44 0.47 0.46", "LAK, whole hole": "0.00 0.00 0.00 0.01 0.03 0.07 0.16 0.32 0.48 0.65 0.72 0.63 0.63 0.75 0.81 0.76 0.75 0.75 0.74 0.72 0.69 0.64 0.54 0.47 0.43 0.40 0.36 0.35 0.37 0.39 0.38 0.37 0.36 0.42 0.49 0.46 0.38 0.35 0.38 0.42 0.44"}, "peaks_in_eV_(and_Mb)": {"r²SCAN, whole hole": "532.9 (0.74), 535.1 (0.86), 545.1 (0.49)", "r²SCAN, half a hole": "532.9 (0.75), 536.9 (0.98), 544.8 (0.55)", "LAK, whole hole": "532.9 (0.73), 534.9 (0.81), 542.5 (0.39), 545.1 (0.49)"}, "edge_eV": {"r²SCAN, whole hole": 531.34, "r²SCAN, half a hole": 531.14, "LAK, whole hole": 531.29}, "mean_energy_eV": {"r²SCAN, whole hole": 538.6, "r²SCAN, half a hole": 538.73, "LAK, whole hole": 538.58}}, "absorption_with_the_defect": {"cross-section_in_Mb_at_every_0.5_eV_from_528_eV": {"r²SCAN, whole hole": "0.00 0.00 0.00 0.00 0.00 0.00 0.00 0.00 0.02 0.05 0.12 0.25 0.44 0.69 1.14 1.57 1.52 1.20 0.89 0.72 0.76 0.82 0.75 0.64 0.61 0.58 0.51 0.44 0.42 0.42 0.42 0.40 0.39 0.42 0.47 0.46 0.42 0.42 0.46 0.48 0.46", "r²SCAN, half a hole": "0.00 0.00 0.00 0.00 0.00 0.00 0.00 0.01 0.02 0.06 0.13 0.22 0.32 0.44 0.58 0.76 1.05 1.30 1.24 1.09 1.11 1.14 1.00 0.87 0.82 0.73 0.65 0.59 0.55 0.53 0.49 0.47 0.48 0.53 0.55 0.52 0.49 0.52 0.55 0.53 0.51", "LAK, whole hole": "0.00 0.00 0.00 0.00 0.00 0.00 0.00 0.00 0.01 0.05 0.12 0.24 0.43 0.70 1.18 1.63 1.52 1.18 0.86 0.67 0.68 0.77 0.75 0.64 0.60 0.59 0.52 0.43 0.40 0.40 0.41 0.38 0.37 0.39 0.44 0.46 0.44 0.43 0.46 0.47 0.46"}, "peaks_in_eV_(and_Mb)": {"r²SCAN, whole hole": "535.7 (1.61), 538.5 (0.82), 545.1 (0.47)", "r²SCAN, half a hole": "536.6 (1.31), 538.3 (1.15), 544.9 (0.55), 547.0 (0.55)", "LAK, whole hole": "535.6 (1.66), 538.7 (0.78)"}, "edge_eV": {"r²SCAN, whole hole": 533.52, "r²SCAN, half a hole": 533.63, "LAK, whole hole": 533.53}, "mean_energy_eV": {"r²SCAN, whole hole": 539.36, "r²SCAN, half a hole": 539.97, "LAK, whole hole": 539.32}}, "change_from_the_perfect_film_eV": {"edge": {"r²SCAN, whole hole": 2.18, "r²SCAN, half a hole": 2.49, "LAK, whole hole": 2.24}, "mean energy": {"r²SCAN, whole hole": 0.76, "r²SCAN, half a hole": 1.24, "LAK, whole hole": 0.74}}, "run_times": ["r²SCAN ground state, with core levels and field gradients, in VASP, 2 runs (168 to 169 atoms): 529 to 678 s each on 16 vCPUs (AMD EPYC).", "r²SCAN single point with a core hole, and its absorption at that density, in VASP, 2 runs (168 to 169 atoms): 2,008 to 2,441 s each on 16 vCPUs (AMD EPYC, Intel Xeon).", "r²SCAN single point with half a core hole, and its absorption at that density, in VASP, 2 runs (168 to 169 atoms): 1,502 to 1,849 s each on 16 vCPUs (AMD EPYC, Intel Xeon).", "LAK single point with a core hole, and its absorption at that density, in VASP, 2 runs (168 to 169 atoms): 2,442 to 2,456 s each on 16 vCPUs (AMD EPYC).", "LAK ground state, with core levels and field gradients, in VASP, 2 runs (168 to 169 atoms): 781 to 1,075 s each on 16 vCPUs (AMD EPYC)."]}